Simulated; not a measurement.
{"formula": "Mg3Ti9O20", "space_group": "P1", "property": "band gap and magnetic moments under pressure", "method": {"name": "r²SCAN+U (U = 1.4 eV on Ti), from cells of slightly less and more volume with the shape and atoms relaxed, at 0 K", "program": "dft", "known_error": "In our tests of r²SCAN on nine mostly stiff crystals without moments, the gap's dE/d ln V was on average 1.0 eV from the measured one and its dE/dP 7 meV per GPa, though a soft crystal's error per GPa can be many times that, and those tests say nothing of a magnet's slopes."}, "notes": ["The remaining notes are on the crystal's structure and ground state.", "r²SCAN+U can choose the wrong magnetic order, or give one to a crystal that really has none.", "A U can give moments to a compound with one d electron that really has none, as it does the metal SrVO₃, and VO₂, whose ions really pair.", "With a U, an order of the d orbitals can distort a crystal far more than it really does."], "caution": "The crystal's structure or ground state is in some doubt; see the notes after the results.", "values": {"gap_slope_with_pressure_meV_per_GPa": -13.5, "gap_slope_with_log_volume_eV": 2.36, "least_direct_gap_slope_with_log_volume_eV": 2.85, "log_moment_slope_with_log_volume": -0.08, "hydrostatic_bulk_modulus_GPa": 174}, "structure": {"cell": {"a": 7.464, "b": 10.467, "c": 10.699, "alpha": 97.25, "beta": 105.42, "gamma": 109.82}, "sites": [["Mg", "1a", 0, 0, 0], ["Mg", "1a", 0.0007, 0.4993, 0.9992], ["Mg", "1a", 0.4435, 0.3324, 0.5002], ["Mg", "1a", 0.4464, 0.8339, 0.5004], ["Mg", "1a", 0.5001, 0.2495, 0.0013], ["Mg", "1a", 0.502, 0.7504, 0.0006], ["Ti", "1a", 0.0738, 0.2095, 0.8181], ["Ti", "1a", 0.0762, 0.7061, 0.8194], ["Ti", "1a", 0.1909, 0.0347, 0.3139], ["Ti", "1a", 0.1907, 0.5324, 0.314], ["Ti", "1a", 0.2556, 0.2972, 0.1835], ["Ti", "1a", 0.2569, 0.8005, 0.1849], ["Ti", "1a", 0.3756, 0.6269, 0.6867], ["Ti", "1a", 0.3783, 0.1263, 0.6864], ["Ti", "1a", 0.5697, 0.4558, 0.8144], ["Ti", "1a", 0.5749, 0.958, 0.8182], ["Ti", "1a", 0.6856, 0.7823, 0.3123], ["Ti", "1a", 0.6867, 0.285, 0.3163], ["Ti", "1a", 0.7551, 0.0503, 0.1828], ["Ti", "1a", 0.7576, 0.5464, 0.1807], ["Ti", "1a", 0.8704, 0.3765, 0.6842], ["Ti", "1a", 0.8737, 0.8768, 0.6881], ["Ti", "1a", 0.9443, 0.0793, 0.5003], ["Ti", "1a", 0.9494, 0.5853, 0.5002], ["O", "1a", 0.0068, 0.8526, 0.862], ["O", "1a", 0.008, 0.3519, 0.8653], ["O", "1a", 0.0335, 0.1341, 0.1865], ["O", "1a", 0.0362, 0.6366, 0.1852], ["O", "1a", 0.0966, 0.0381, 0.684], ["O", "1a", 0.1014, 0.5479, 0.6836], ["O", "1a", 0.1425, 0.9217, 0.1361], ["O", "1a", 0.1444, 0.4226, 0.1375], ["O", "1a", 0.2068, 0.6889, 0.9975], ["O", "1a", 0.2091, 0.1892, 0.0027], ["O", "1a", 0.2311, 0.1392, 0.4998], ["O", "1a", 0.2405, 0.6451, 0.5007], ["O", "1a", 0.2995, 0.409, 0.3633], ["O", "1a", 0.3056, 0.9108, 0.3617], ["O", "1a", 0.3488, 0.7932, 0.8132], ["O", "1a", 0.3496, 0.2922, 0.8162], ["O", "1a", 0.403, 0.1967, 0.3157], ["O", "1a", 0.4124, 0.6981, 0.314], ["O", "1a", 0.4364, 0.4777, 0.638], ["O", "1a", 0.4448, 0.9802, 0.6381], ["O", "1a", 0.5065, 0.6039, 0.8635], ["O", "1a", 0.507, 0.1038, 0.8638], ["O", "1a", 0.5343, 0.8821, 0.1861], ["O", "1a", 0.5365, 0.3869, 0.1892], ["O", "1a", 0.5868, 0.2887, 0.684], ["O", "1a", 0.5991, 0.7918, 0.6875], ["O", "1a", 0.6438, 0.1699, 0.1354], ["O", "1a", 0.6445, 0.6713, 0.1384], ["O", "1a", 0.7074, 0.9381, 0.999], ["O", "1a", 0.7088, 0.4402, 0.002], ["O", "1a", 0.7372, 0.4045, 0.5003], ["O", "1a", 0.7403, 0.892, 0.5004], ["O", "1a", 0.8048, 0.1548, 0.3649], ["O", "1a", 0.8063, 0.6622, 0.3662], ["O", "1a", 0.8465, 0.5417, 0.8122], ["O", "1a", 0.8496, 0.0398, 0.8135], ["O", "1a", 0.9116, 0.9459, 0.3164], ["O", "1a", 0.9189, 0.4567, 0.3168], ["O", "1a", 0.9384, 0.7285, 0.6341], ["O", "1a", 0.9427, 0.2235, 0.636]], "relaxed_in": "r²SCAN+U (U = 1.4 eV on Ti)", "starting_structure": "a calculated one from the Materials Project"}, "ground_state": {"method": "r²SCAN+U", "program": "dft", "energy_above_hull_meV_per_atom": 0, "band_gap_eV": 0.3, "magnetic_order": "ferrimagnetic", "kind_of_order_is_decided_in_this_method": false}, "notes_on_the_results": {"notes": ["With 1% less and more volume (steps of 0.01 in ln V), and the shape and atoms relaxed, in the same magnetic order, the pressure changes by +1.78 and −1.71 GPa, which is a bulk modulus of 174 GPa. Each 1% of volume changes a by 0.29%, b by 0.33% and c by 0.40%, and the angles too.", "The r²SCAN+U gap changes by −23 meV when squeezed and by +24 meV when stretched, so dE/d ln V is 2.36 eV and dE/dP is −13.5 meV per GPa.", "The least direct gap changes by −28 meV when squeezed and by +28 meV when stretched, so its dE/d ln V is 2.85 eV and its dE/dP is −16.4 meV per GPa.", "The integral of the spin density's size, which is 0.07 μB per atom, changes by +0.10% when squeezed and by −0.06% when stretched, so d ln m/d ln V is −0.08. The net moment doesn't change.", "The remaining notes are on the crystal's structure and ground state.", "The crystal's relaxation began in space group Cm with 32 atoms in the primitive cell, and didn't keep that symmetry.", "Against the structure on which the magnetic orders were first compared, the lowest one's relaxation shifts atoms by up to 0.10 Å."]}, "run_times": {"this_property": ["r²SCAN+U relaxation in a fixed cell, 9 runs (64 atoms, 60 k-points, spin-polarised): from 6.1 min (1 step) to 20 min (8 steps) on 16 vCPUs (AMD EPYC), summing to 2.3 h.", "r²SCAN+U single point with band energies, 3 runs (64 atoms, 60 k-points, spin-polarised): from 3.9 min (bands at 32 k-points) to 5.2 min (bands at 68 k-points) on 16 vCPUs (AMD EPYC), summing to 14 min.", "Together these used 41 vCPU-hours."]}}